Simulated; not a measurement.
{"formula": "Bi3ReO8", "space_group": "I2_13", "property": "elastic stiffness", "method": {"name": "r²SCAN, from the stresses under strains of about 1% with the atoms relaxed, at 0 K", "program": "dft", "known_error": "In our tests of r²SCAN on semiconductors and insulators without moments, the bulk modulus was typically 6% from the measured one (167 crystals), and the shear modulus 4%, mostly too high (57)."}, "notes": ["The constants are the independent ones, in Voigt's notation.", "The first three moduli are a polycrystal's, as Hill's means of Reuss's and Voigt's bounds, and they give the sound speeds and the Debye temperature. The hydrostatic bulk modulus is a single crystal's, in the limit of zero pressure. The minimum conductivity is Cahill's estimate of what vibrations alone would carry in the same solid fully disordered, at high temperature, and isn't the crystal's.", "An elastically stable crystal can still have unstable vibrations.", "The values leave out spin–orbit coupling."], "structure": {"cell": {"a": 11.581}, "sites": [["Bi", "24c", 0.0994, 0.1341, 0.6143], ["Re", "8a", 0.1301, 0.1301, 0.1301], ["O", "8a", 0.2169, 0.2169, 0.2169], ["O", "8a", 0.4703, 0.4703, 0.4703], ["O", "12b", 0.4782, 0, 0.25], ["O", "12b", 0.7181, 0, 0.25], ["O", "24c", 0.0073, 0.3792, 0.1877]], "relaxed_in": "r²SCAN", "starting_structure": "a calculated one from the Materials Project"}, "values": {"bulk_modulus_GPa": 41.8, "shear_modulus_GPa": 22.1, "young_modulus_GPa": 56.4, "poisson_ratio": 0.28, "elastically_stable": true, "elastic_constants_GPa": {"C11": 68.4, "C12": 28.4, "C44": 23.6}, "density_g_per_cm3": 8.05, "hydrostatic_bulk_modulus_GPa": 41.8, "bulk_modulus_bounds_GPa": [41.8, 41.8], "shear_modulus_bounds_GPa": [22.0, 22.2], "universal_anisotropy_index": 0.03, "bulk_over_shear_modulus": 1.89, "young_moduli_along_x_y_z_GPa": [51.7, 51.7, 51.7], "linear_compressibilities_along_x_y_z_per_TPa": [7.99, 7.99, 7.99], "longitudinal_sound_speed_km_per_s": 2.97, "transverse_sound_speed_km_per_s": 1.66, "mean_sound_speed_km_per_s": 1.84, "debye_temperature_K": 217, "minimum_lattice_thermal_conductivity_W_per_m_K": 0.55}, "ground_state": {"method": "r²SCAN", "program": "dft", "energy_above_hull_meV_per_atom": 0, "magnetic_order": "none"}, "notes_on_the_results": {"notes": ["The remaining notes are on the crystal's structure and ground state.", "Without spin–orbit coupling, a wide gap in r²SCAN of an oxide of Bi is typically within about 10% of the measured edge of absorption."]}, "run_times": {"this_property": ["r²SCAN relaxation in a fixed cell for the elastic constants, 3 runs (48 atoms, 3×3×3 k-mesh): from 14 s (1 step) to 2.5 min (9 steps) on 16 vCPUs (AMD EPYC), summing to 4.9 min."]}}